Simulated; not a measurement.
{"formula": "EuMg2Bi2", "space_group": "P-3m1", "property": "Mössbauer parameters", "of": {"nucleus": "151Eu"}, "method": {"name": "r²SCAN+rVV10", "program": "dft", "known_error": "In our tests its isomer shifts missed 26 measured ones by 1.3 mm/s on average, of a range of 14."}, "notes": ["The parameters are for atoms at rest. Velocities are for the γ ray of 21.54 keV. The coupling is eQVzz, for the ground level's tabulated quadrupole moment Q of +903 mb (Stone, IAEA, INDC(NDS)-0833, 2021).", "The isomer shift is against EuF₃, from the density at the nucleus by a straight line that is fitted to the measured shifts of 26 sites. It spreads the shifts of Eu(II) about half as widely again as they are measured. For Eu(III) it has held only in oxides and a fluoride. Beside Cl and Br, r²SCAN left that ion partly divalent, and its shift 4 mm/s too low. We haven't compared this nucleus's calculated couplings with measured ones.", "Spin–orbit coupling is left out, which can move the gradients at and beside Eu and Bi. In our tests it moved some heavy elements' by next to nothing, and Bi's in Bi₂Se₃ by over half.", "The gradients are those of the magnetic state, whose order, uneven filling of the orbitals or slight distortion can give a site a gradient or an asymmetry that the structure's symmetry forbids.", "The remaining notes are on the crystal's structure and ground state.", "r²SCAN can make the volume of a compound of divalent Eu 5% too small.", "r²SCAN puts europium's filled 4f states too high, so the real gap may be much wider than r²SCAN's.", "With spin–orbit coupling a gap in r²SCAN+rVV10 is usually too narrow, so it needn't be nearer the real one than the gap without.", "r²SCAN+rVV10 can choose the wrong magnetic order, or give one to a crystal that really has none."], "structure": {"cell": {"a": 4.773, "c": 7.8}, "sites": [["Eu", "1a", 0, 0, 0], ["Mg", "2d", "1/3", "2/3", 0.372], ["Bi", "2d", "1/3", "2/3", 0.7521]], "relaxed_in": "r²SCAN+rVV10", "starting_structure": "a measured one from the Crystallography Open Database"}, "values": {"sites": {"Eu": {"isomer_shift_mm_per_s": -12.4, "quadrupole_coupling_mm_per_s": -0.68, "Vzz_1e21_V_per_m2": -0.54, "asymmetry": 0, "Vzz_axis": "along c"}}}, "ground_state": {"method": "r²SCAN+rVV10", "program": "dft", "energy_above_hull_meV_per_atom": 0, "magnetic_order": "antiferromagnetic"}, "notes_on_the_results": {"notes": ["No hyperfine field is given, since in our tests at Eu and Gd its contact part was 3 to 8 times the whole measured field."]}, "run_times": {"this_property": ["r²SCAN+rVV10 single point with electric field gradients (10 atoms, 432 k-points, spin-polarised): 21 s on 16 vCPUs (AMD EPYC)."]}}